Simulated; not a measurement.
{"formula": "MoSeS", "space_group": "R3m", "property": "Seebeck coefficient against doping and temperature", "of": {"carriers": "holes"}, "method": {"name": "Boltzmann equation at a constant relaxation time, on HSE06's bands with spin–orbit coupling, as our own script fitted them to its levels and r²SCAN's", "program": "The DFT code and BoltzTraP2 26.3.1", "known_error": "In our tests on 16 doped crystals with gaps under 1 eV in r²SCAN, it missed 66 measured coefficients by 20 μV/K in the median, and nine in ten by under 70."}, "notes": ["BoltzTraP2 interpolated the bands from 421 k-points that symmetry leaves distinct, and misses further points near the edges by about 1 meV.", "Each mass is that of one parabolic band with as many holes and the same conductivity or Seebeck coefficient.", "The values without an axis are for grains of all orientations side by side.", "While one sign of carrier conducts, the coefficient depends on how the relaxation time changes with energy, and not on its length. The second set of values has scattering in proportion to the density of states, which in doped crystals missed measurements by more, nearly always falling short, and sometimes had the wrong sign.", "Doping only moves the Fermi level in the static crystal's bands, which is crude at 10²¹ per cm³. Phonon drag and polarons are left out, and whether the crystal can be so doped or so heated isn't calculated."], "caution": "Some of these results are doubtful; see the notes after them.", "structure": {"cell": {"a": 3.24, "c": 19.014}, "sites": [["Mo", "3a", 0, 0, 0], ["Se", "3a", 0, 0, 0.4223], ["S", "3a", 0, 0, 0.2534]], "relaxed_in": "r²SCAN+rVV10", "starting_structure": "a calculated one from the Open Quantum Materials Database"}, "values": {"net_doping_per_cm3": [1e+18, 1e+19, 1e+20, 1e+21], "seebeck_coefficient_microvolt_per_K": {"300 K": [459, 264, 99, 27], "600 K": [549, 352, 168, 58], "900 K": [602, 408, 218, 87]}, "seebeck_coefficient_with_scattering_by_density_of_states_microvolt_per_K": {"300 K": [410, 219, 69, 3], "600 K": [500, 304, 126, 7], "900 K": [551, 354, 167, 19]}, "seebeck_coefficient_by_axis_microvolt_per_K": {"a": {"300 K": [459, 265, 99, 27], "600 K": [550, 353, 168, 61], "900 K": [603, 409, 219, 94]}, "c": {"300 K": [458, 264, 99, 25], "600 K": [548, 352, 167, 48], "900 K": [599, 404, 214, 66]}}, "conductivity_over_relaxation_time_1e18_per_ohm_m_s": {"300 K": [0.037, 0.37, 3.6, 32], "600 K": [0.036, 0.36, 3.6, 32], "900 K": [0.035, 0.35, 3.5, 31]}, "conductivity_over_relaxation_time_by_axis_1e18_per_ohm_m_s": {"a": {"300 K": [0.041, 0.41, 4.0, 36], "600 K": [0.04, 0.4, 4.0, 36], "900 K": [0.039, 0.39, 3.9, 35]}, "c": {"300 K": [0.029, 0.29, 2.8, 25], "600 K": [0.028, 0.28, 2.7, 24], "900 K": [0.027, 0.27, 2.6, 22]}}, "undoped_seebeck_coefficient_microvolt_per_K": {"900 K": -67}, "undoped_seebeck_coefficient_with_scattering_by_density_of_states_microvolt_per_K": {"900 K": 618}, "undoped_seebeck_coefficient_by_axis_microvolt_per_K": {"a": {"900 K": -64}, "c": {"900 K": -77}}, "undoped_conductivity_over_relaxation_time_1e18_per_ohm_m_s": {"900 K": 0.003}, "undoped_conductivity_over_relaxation_time_by_axis_1e18_per_ohm_m_s": {"a": {"900 K": 0.0033}, "c": {"900 K": 0.0023}}, "undoped_carriers_of_each_sign_per_cm3": {"900 K": 4.3e+16}, "fermi_level_below_the_valence_band_top_eV": {"300 K": [-0.07, -0.01, 0.1, 0.44], "600 K": [-0.2, -0.08, 0.07, 0.42], "900 K": [-0.35, -0.17, 0.04, 0.4]}, "conductivity_mass_in_electron_masses": {"300 K": [0.76, 0.77, 0.78, 0.88], "600 K": [0.78, 0.78, 0.79, 0.89], "900 K": [0.8, 0.8, 0.81, 0.91]}, "seebeck_mass_in_electron_masses": {"300 K": [0.76, 0.76, 0.77, 0.89], "600 K": [0.77, 0.77, 0.78, 0.97], "900 K": [0.79, 0.79, 0.8, 1.0]}, "highest_power_factor_over_relaxation_time_1e10_W_per_m_K2_s": {"300 K": 3.7, "600 K": 10, "900 K": 23}, "doping_at_that_power_factor_per_cm3": {"300 K": 6e+19, "600 K": 1e+21, "900 K": 1e+21}, "seebeck_coefficient_at_that_power_factor_microvolt_per_K": {"300 K": 129, "600 K": 58, "900 K": 87}, "with_a_coefficient_of_at_least_100_microvolt_per_K": {"highest_power_factor_over_relaxation_time_1e10_W_per_m_K2_s": {"600 K": 10, "900 K": 21}, "doping_at_that_power_factor_per_cm3": {"600 K": 2e+20, "900 K": 7e+20}, "seebeck_coefficient_at_that_power_factor_microvolt_per_K": {"600 K": 131, "900 K": 101}}, "gap_of_these_bands_eV": 1.33}, "ground_state": {"method": "r²SCAN+rVV10", "program": "dft", "energy_above_hull_meV_per_atom": 7, "magnetic_order": "none"}, "notes_on_the_results": {"notes": ["The bands are r²SCAN's, corrected by a fit to HSE06's own levels at 73 k-points. Near the edges the fit misses a point that is left out of it by about 5 meV, on average.", "The bands have a gap of 1.33 eV, against a gap of 0.93 eV in r²SCAN with spin–orbit coupling.", "Within 0.3 eV of their top, the valence bands have maxima at the zone-boundary point k = (0, 0, 1.5) (one valley). Here k is in the reciprocal axes of the conventional cell. Valleys with a barrier of under 15 meV between them count as one.", "The undoped values hang on the gap, and the coefficient above all on the assumption that electrons and holes have the same relaxation time. At 900 K the two sets disagree even in its sign, so the bands alone don't settle it. At 900 K they hold only for a perfect crystal, since a real one's defects can outnumber so few carriers. At 300 and 600 K the gap is too wide for the sums to give them.", "The highest power factor is sought among the dopings of 10¹⁷ to 10²¹ per cm³ that give the coefficient the carriers' own sign, and leave the Fermi level within 0.5 eV of the gap. At 600 and 900 K it is still rising at one of those limits. At 600 and 900 K its coefficient is under 100 μV/K in size, so the carriers' own conduction of heat would leave a poor thermoelectric.", "The remaining notes are on the crystal's structure and ground state.", "At its size, the gap in r²SCAN+rVV10 is typically 20 to 40% too narrow, by our tests, and can be under half the real one."]}, "run_times": {"this_property": ["r²SCAN single point, 2 runs (3 atoms): 4 s (196 k-points) and 4 s (722 k-points) on 4 vCPUs (AMD EPYC).", "r²SCAN single point with band energies, 2 runs (3 atoms, 196 k-points): 3 s (bands at 37 k-points) and 5 s (bands at 151 k-points) on 4 vCPUs (AMD EPYC).", "r²SCAN+SOC single point with band energies, 4 runs (3 atoms, 196 k-points): from 9 s (bands at 28 k-points) to 16 s (bands at 97 k-points) on 4 vCPUs (AMD EPYC), summing to 48 s.", "r²SCAN+SOC single point with band energies (3 atoms, 196 k-points, bands at 206 k-points): 10 s on 16 vCPUs (AMD EPYC).", "Gaussian-process model of a hybrid's correction to the bands, 3 runs: 2 to 3 s each on 4 vCPUs (AMD EPYC), summing to 7 s.", "HSE06+SOC single point with band energies, 2 runs (3 atoms, 196 k-points, light settings): 48 s (bands at 25 k-points) and 65 s (bands at 20 k-points) on 16 vCPUs (AMD EPYC).", "BoltzTraP2, band interpolation and Boltzmann transport (3 atoms, 6 bands, 421 irreducible k-points): 12 s on 4 vCPUs (AMD EPYC).", "BoltzTraP2, band interpolation and search for valleys (3 atoms, 6 bands, 421 irreducible k-points): 8 s on 4 vCPUs (AMD EPYC).", "Together these used 39 vCPU-minutes."]}}